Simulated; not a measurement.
{"formula": "Mn2(SO3)(OH)2", "space_group": "Pnma", "property": "magnetocrystalline anisotropy and orbital moments", "method": {"name": "r²SCAN with spin–orbit coupling, in the projected form, by second variation, without the spins' canting", "program": "dft", "known_error": "On insulators with first-row d³ or high-spin d⁵ ions in our tests, it missed the measured anisotropy by up to 0.35 meV per magnetic atom. On eight of those in the DFT code, second variation missed by up to 0.13 meV, which was half of that crystal's measured value, and gave the wrong sign for one with a tiny anisotropy. r²SCAN has no unique form for spins that can tilt. On 60 random magnets with small cells, in the DFT code but with older PAW data and coarser k-meshes, the spin–orbit part in its multicollinear form, which we trust less, differed from the projected form's by a median of 21%, and had the other sign for 6."}, "notes": ["The anisotropy is for 0 K, and includes the dipolar energy. We haven't tested the orbital moments against measurements.", "An element's sites are numbered as they come in the structure.", "The remaining notes are on the crystal's structure and ground state.", "In our tests on oxides of divalent Mn or Ni, the gap in r²SCAN with a U was mostly too narrow, by up to 1.8 eV.", "r²SCAN+U can choose the wrong magnetic order, or give one to a crystal that really has none."], "caution": "Some of these results are doubtful; see the notes after them.", "values": {"anisotropy_constant_MJ_per_m3": 0.15, "anisotropy_energy_meV_per_magnetic_atom": 0.052, "easy_axis": "c", "hard_axis": "a", "direction_is_clear_of_the_known_error": false, "orbital_moments_μB": {"spins along c": {"Mn": 0.002}, "spins along b": {"Mn": 0.002}}}, "structure": {"cell": {"a": 7.38, "b": 10.351, "c": 5.729}, "sites": [["Mn", "8d", 0.0972, 0.0583, 0.2362], ["H", "8d", 0.1741, 0.6484, 1.0164], ["S", "4c", 0.3389, 0.25, 0.8933], ["O", "4c", 0.1868, 0.25, 0.079], ["O", "8d", 0.044, 0.6319, 0.4485], ["O", "8d", 0.1609, 0.5652, 0.9418]], "relaxed_in": "r²SCAN+U (U = 1.7 eV on Mn)", "starting_structure": "a measured one from the Crystallography Open Database"}, "ground_state": {"method": "r²SCAN+U", "program": "dft", "energy_above_hull_meV_per_atom": 52, "magnetic_order": "antiferromagnetic"}, "notes_on_the_results": {"notes": ["In the calculated order, spins are parallel out to 3.56 Å, and opposed in all of the Mn–Mn pairs at 3.69 Å and in all at 3.84 Å. The real crystal's pattern can be another.", "Spin–orbit coupling is added to the collinear state by second variation. In r²SCAN the spin moments within atomic spheres are Mn ±4.21, O2 ±0.03 μB. This calculation leaves out the U, so its moments and gap differ from the ground state's. Without spin–orbit coupling, and on a rough k-mesh, the gap is about 3.2 eV.", "The easiest direction comes out as c. Spins along b cost 0.052 meV per magnetic atom more, and along a, the hardest, 0.098. The barrier between the first two is K = 0.152 MJ/m³. In our tests on insulators semilocal functionals have missed by as much as this K, so which direction is easiest is in some doubt.", "In meV per magnetic atom, the energy along b less that along c is made of +0.001 from spin–orbit coupling in second variation and +0.051 from the dipolar fields between the atoms (without a sample's shape). Half the change in each element's spin–orbit energy is Mn +0.008, H +0.000, S −0.001, O −0.005. That splits what two elements cause together equally between them, and would add up to the first part if second order were exact.", "Orbital moments are means over a site's atoms, projected on orthogonalised (Löwdin) atomic orbitals, in second variation, and positive where parallel to the atom's spin.", "The dipolar part is summed over the spin density of the run without spin–orbit coupling. It leaves out each atom's field on itself, taking an atom to be all the points that lie nearest to it. With touching spheres as the atoms, it would be +0.043 meV per magnetic atom, in place of +0.051.", "In its projected form, r²SCAN sees the spin density only along the direction that is being tested, so a tilt of the spins away from that direction has no exchange field. Symmetry lets the spins cant when they lie along some of these directions. The projected form leaves out the energy of that canting, which can exceed the whole anisotropy, and reverse its sign. Second variation in the multicollinear form, which includes canting but can also give an ion a false anisotropy, above all one of spin ½, would make the whole energy along b less that along c +0.059 meV per magnetic atom, in place of +0.052.", "The finest k-mesh has 192 points, with a smearing of 0.05 eV. The directions are compared by their free energies at that smearing. The PAW data and the cutoff, of 594 eV, are the defaults of the DFT code."]}, "run_times": {"this_property": ["r²SCAN single point (40 atoms, 24 k-points, spin-polarised): 23 s on 8 vCPUs (Intel Xeon).", "NumPy and SciPy, dipolar sum over the spin density: 33 s on 8 vCPUs (Intel Xeon).", "r²SCAN single point with force-theorem magnetic anisotropy, continued from the converged state, 3 runs (40 atoms, 24 k-points, spin-polarised): from 72 s to 4.8 min (192-point k-mesh for the non-self-consistent bands) on 8 vCPUs (Intel Xeon), summing to 9.3 min.", "Together these used 82 vCPU-minutes."]}}